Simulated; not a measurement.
{"formula": "LaHgO2Cl", "space_group": "P2_1/m", "property": "refractive index and optical absorption", "method": {"name": "r²SCAN by independent particles, moved to HSE06's gap, without excitons, local fields, phonons or spin–orbit coupling", "program": "dft", "known_error": "In our tests on 54 crystals with direct gaps over 1.2 eV, it missed the refractive index measured below the gap by 3% on average, while Abbe numbers were about a quarter too high, and absorption near the edge was often only half the measured."}, "notes": ["If p, d or f levels of Hg form a band edge, spin–orbit coupling mixes them, which can brighten a weak or forbidden transition, though not one that parity forbids, and can shrink the spread between polarisations. r²SCAN misplaces the f levels of La, so the transitions from or to them are unreliable.", "Coordinates of k are in the reciprocal axes of the conventional cell.", "The remaining notes are on the crystal's structure and ground state.", "The gap in r²SCAN is typically 20 to 30% too narrow, by our tests."], "values": {"refractive_index_at_long_wavelengths": 2.02, "electronic_permittivity": 4.08, "refractive_index_at_589_nm": 2.07, "refractive_index_at_589_nm_by_polarisation": {"nearly perpendicular to the ab plane": 2.0, "along b": 2.03, "at 6° from a": 2.16}, "birefringence_at_long_wavelengths": 0.143, "birefringence_at_589_nm": 0.157, "abbe_number": 31, "onset_of_direct_absorption_at_1_per_μm_eV": 4.65, "onset_above_band_gap_eV": 0.41, "onset_of_direct_absorption_at_10_per_μm_eV": 5.44, "direct_absorption_at_589_nm_per_μm": 0, "efficiency_of_an_ideal_solar_cell_0.5_μm_thick_by_direct_absorption_percent": 0.0}, "structure": {"cell": {"a": 6.777, "b": 3.799, "c": 7.68, "beta": 98.35}, "sites": [["La", "2e", 0.1276, 0.25, 0.2179], ["Hg", "2e", 0.3748, 0.25, 0.8413], ["O", "2e", 0.0874, 0.25, 0.8841], ["O", "2e", 0.6677, 0.25, 0.8347], ["Cl", "2e", 0.7818, 0.25, 0.4572]], "relaxed_in": "r²SCAN", "starting_structure": "a calculated one from the Alexandria database"}, "ground_state": {"method": "r²SCAN", "program": "dft", "energy_above_hull_meV_per_atom": 23, "magnetic_order": "none"}, "notes_on_the_results": {"notes": ["Every transition is moved up by 1.04 eV, which makes the least direct gap 4.53 eV, as in HSE06. The band gap in HSE06 is 4.24 eV, and without phonons nothing is absorbed between the two.", "The transition across r²SCAN's least direct gap, at a point near k = (0.03, 0, −0.16), is weak: its Kane energy 2|p|²/m is 0.05 eV, as a mean over polarisations. The first transition at that point whose mean Kane energy is 1 eV or more lies 1.35 eV higher.", "Some polarisation reaches 1 per μm at 4.63 eV, and at 4.81 eV all of them do, a spread of 0.17 eV. The first polarisation lies nearly perpendicular to the ab plane and the last along b, 90° apart.", "Up to 12 eV, the mean ε₂, smoothed by 0.1 eV, has a peak of 6.0 at 7.2 eV.", "The onsets share the error of HSE06's gap. In our tests on crystals other than halides to which it gave 4 to 6 eV, HSE06 missed 14 measured band gaps by 0.4 eV on average, nearly always too narrow, and 28 edges of absorption by as much, either way."]}, "run_times": {"this_property": ["HSE06 single point with band energies (10 atoms, 45 k-points, bands at 10 k-points): 32 s on 16 vCPUs (Intel Xeon).", "r²SCAN single point with independent-particle optics (10 atoms, 90 k-points, 45-point k-mesh for the optics, 113 bands, k·p interpolation between the k-points): 63 s on 4 vCPUs (Intel Xeon).", "r²SCAN single point with independent-particle optics (10 atoms, 90 k-points, 1 k-point for the optics, 43 empty bands): 24 s on 4 vCPUs (Intel Xeon).", "Together these used 14 vCPU-minutes."]}}